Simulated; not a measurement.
{"formula": "SrLaAuSeS2", "space_group": "Cmcm", "property": "dielectric response", "method": {"name": "r²SCAN perturbation theory for the field, and r²SCAN+rVV10 finite displacements for the vibrations, at 0 K", "program": "dft", "known_error": "In our tests against measurements, in r²SCAN, electronic permittivities over 5, in transition metals' compounds, were typically 16% too high (12 crystals), and static ones under 20 in those compounds were 13% off (10, mostly measured at room temperature)."}, "notes": ["The indices and the reflectance, at normal incidence, hold well below the gap and above the vibrations, and the polarisability is by Clausius and Mossotti's relation. A single permittivity is a mean over directions, and the single index and the reflectance follow from the mean electronic permittivity. The principal indices are listed lowest first, and the birefringence is their spread.", "Tensors have x along a and y in the plane of a and b, and a Born tensor is that of the atom at its site's listed position, with a row for each direction of the field.", "The listed frequencies are harmonic, at Γ and transverse, with each degenerate set given once. Stability away from Γ wasn't calculated.", "The values leave out spin–orbit coupling.", "The remaining notes are on the crystal's structure and ground state.", "The gap in r²SCAN+rVV10 is typically 20 to 30% too narrow, by our tests."], "values": {"static_permittivity": 16.9, "electronic_permittivity": 6.47, "ionic_permittivity": 10.5, "refractive_index": 2.54, "principal_refractive_indices": [2.418, 2.585, 2.622], "birefringence": 0.203, "reflectance_below_the_gap": 0.19, "electronic_polarisability_Å3_per_formula_unit": 23.6, "static_permittivity_tensor": [[20.0, 0, 0], [0, 11.8, 0], [0, 0, 19.0]], "electronic_permittivity_tensor": [[6.87, 0, 0], [0, 5.85, 0], [0, 0, 6.68]], "born_charges_e": [{"site": "Sr", "mean": 2.82, "tensor": [[2.79, 0, 0], [0, 3.43, 0], [0, 0, 2.25]]}, {"site": "La", "mean": 3.79, "tensor": [[4.38, 0, 0], [0, 2.27, 0.34], [0, 0.64, 4.73]]}, {"site": "Au", "mean": 0.57, "tensor": [[0.78, 0, 0], [0, 0.71, 0], [0, 0, 0.21]]}, {"site": "Se", "mean": -2.46, "tensor": [[-2.59, 0, 0], [0, -2.11, 0], [0, 0, -2.68]]}, {"site": "S", "mean": -2.36, "tensor": [[-2.68, 0, 0], [0, -2.15, 0.29], [0, 0.42, -2.25]]}], "infrared_active_frequencies_cm-1": [27, 41, 59, 65, 93, 106, 125, 132, 140, 144, 167, 174, 183, 230, 240, 265], "permittivity_that_each_adds": [1.22, 1.2, 0.08, 0.02, 0.03, 0.34, 0.64, 0.26, 1.3, 1.66, 0.61, 1.83, 0.77, 0.45, 0.04, 0.01], "other_optical_frequencies_cm-1": [26, 43, 52, 63, 70, 80, 108, 138, 143, 159, 164, 182, 188, 213, 234, 259, 268], "highest_polar_longitudinal_frequency_cm-1": 272}, "structure": {"cell": {"a": 4.129, "b": 13.545, "c": 10.956}, "sites": [["Sr", "4c", 0, 0.2349, 0.25], ["La", "4a", 0, 0, 0], ["Au", "4c", 0, 0.5293, 0.25], ["Se", "4c", 0, 0.9037, 0.25], ["S", "8f", 0, 0.3589, 0.57]], "relaxed_in": "r²SCAN+rVV10", "starting_structure": "a calculated one from the Open Quantum Materials Database"}, "ground_state": {"method": "r²SCAN+rVV10", "program": "dft", "energy_above_hull_meV_per_atom": 104, "magnetic_order": "none"}, "notes_on_the_results": {"notes": ["Of the 10.5 that the ions add to the mean permittivity, 1.83 comes from the vibration at 174 cm⁻¹ (kinetic energy 75% S and 17% La), 1.66 from that at 144 cm⁻¹ (50% La and 47% Se) and 1.30 from that at 140 cm⁻¹ (74% Se and 22% Sr). The lowest vibration that adds 0.1 or more is at 27 cm⁻¹ (61% Au, 20% La and 14% S), and adds 1.22. The polar vibrations' mean frequency, weighted by what each adds and taken over inverse squares, is 62 cm⁻¹.", "The lowest optical vibration's kinetic energy is 94% Au, and the highest one's 94% S.", "The structure's symmetry forbids piezoelectricity."]}, "run_times": {"this_property": ["r²SCAN+rVV10 finite-difference Γ-point phonons with their ground state (12 atoms, 81 k-points): 2.8 min on 16 vCPUs (Intel Xeon).", "r²SCAN DFPT permittivity and Born charges with their ground state (12 atoms, 81 k-points, further k-points of its own for the field's response): 53 s on 16 vCPUs (Intel Xeon).", "Together these used 59 vCPU-minutes."]}}